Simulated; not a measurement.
{"subject": "A step of wet etching: the Si–O bond of Si(OH)₂F–OSi(OH)₃, attacked in water by HF with H₃O⁺, with 3 further water molecules", "context": "The cluster is a free molecule that stands for one site of SiO₂, with no lattice to hold it. The etchant is met in acidified HF. Clusters and etchants are crossed systematically, so this needn't be a workable etch, and one step's rate isn't a film's etch rate.", "cluster_smiles": "O[Si](O)(O)[O:2][Si:1](O)(O)F", "etchant_smiles": "[FH:3].[OH3+]", "numbered_atoms": "1 is the centre, 2 leaves it, and 3 or an atom like it attacks. Protons on N, O, S and halogens are free to move, so the names are of the starting forms.", "total_charge": 1, "method": {"search": "A learned potential (OrbMol-v2), with a correction for the solvent that we fitted to DFT, searched at random for the complexes, intermediates and saddles, with protons passing directly or by way of the other molecules. It kept only paths on which the named etchant breaks the named bond, though a water may bind the centre too, and which leave the cluster's other bonds whole. So an attack by another of the molecules, on another bond or on a capping group may be faster. Most of that search ran on a quicker network that we taught to copy the potential, which then refined the lowest. All structures are closed shells, so no path by way of radicals, or of the solid's own electrons and holes, was searched.", "structures_and_vibrations": "B3LYP-D4 in PySCF, in a C-PCM continuum of water with SMD's radii (but at least 2 Å for metals), then converged the lowest candidates, followed each saddle downhill to both its ends by relaxations in short steps, and gave the vibrations, by differences of its forces. Its basis is def2-SVP on H to F, and def2-TZVP on heavier atoms without the main groups' f functions, with diffuse functions on N, chalcogens and halogens. Every structure, vibration and energy here is from DFT or beyond. ", "energies": "Final energies are single points by PySCF, in the def2-TZVPD basis with density fitting, in SMD's continuum of water at 25 °C, with SMD18's radii for Br and I and at least 2 Å for each metal. Elements past Kr have def2's scalar-relativistic core potentials, and there is no other relativity, no spin–orbit coupling and no counterpoise correction. The second continuum is C-PCM, with 1.2 times the van der Waals radii (1.32 Å for H, and at least 2.4 Å for metals) and no surface tensions. The values in a vacuum are on the same structures. There most ions with two or more negative charges don't bind their last electrons, which only the basis holds in. CCSD(T) is a composite estimate of its basis limit in a vacuum, with ωB97M-V's solvation energy added: Hartree–Fock in quadruple zeta, MP2's correlation extrapolated from triple and quadruple zeta (both by PySCF), and Psi4's DLPNO-CCSD(T) less its local MP2 in triple zeta, with its normal cut-offs, but for a tight one on pairs and looser ones on triples. The bases are jun-cc-pV(n+d)Z for H, B to F and Al to Cl, cc-pwCVnZ for the d block, and aug-cc-pwCVnZ less its highest diffuse shell for the heavier p block, with core potentials from Cu on. The d block's outer cores and the heavier p block's d shells are correlated, and other cores are frozen. On 14 small reactions of ours, the local approximation was 0.014 eV (0.6% of their mean size) from canonical CCSD(T) on average, and at most 0.04 eV (3%), and bound every complex a little too weakly.", "charges_and_bond_orders": "Charges, Wiberg's bond orders (both in intrinsic atomic orbitals) and frontier levels are ωB97M-V's in SMD. Atoms are numbered by their lines in that point's own structure, and angles are in degrees.", "free_energies": "A free energy adds to each method's energy the zero-point and thermal terms of a rigid rotor and harmonic oscillator, with Grimme's free-rotor entropy for soft modes, at 1 mol/L. Each state is the lowest arrangement that was found for it, with no symmetry number or entropy of conformers, so values are for one bond. Changes of conformer and of hydrogen bonds, the moves of protons away from an intermediate's centre or within the reactants' and products' complexes, and a metal's uptake of water are all taken to be fast.", "barriers_and_rates": "The barrier is the largest rise in free energy along the path, from the separate reactants, their complex, or any intermediate that is reached before that rise's top. B3LYP-D4, with estimated thermal terms, judges which minima off the path are so reached. But where such a minimum seemed deep enough to raise the barrier, and its way in lay within about 30 kJ/mol of that top, ωB97M-V at 25 °C settles it for all methods. Every method's barrier is along the path that is lowest by ωB97M-V, which needn't be its own lowest. Rates are Eyring's, with no tunnelling or recrossing. The continuum is that of pure water at 25 °C at every temperature, which is a rough stand-in for a hot or concentrated bath, and its own entropy is counted in the energy. Bringing molecules together costs a gas's entropy here, so a barrier from the separate reactants probably grows too fast with temperature, by roughly 15 kJ/mol in 100 K, and these rates give no reliable activation energy."}, "known_errors": "These calculations missed their check against measurements, in every method. On 31 measured rates of molecules in water, ωB97M-V's barriers are 13 kJ/mol (17%) off on average, which is over a hundredfold in rate. It orders 49 of 53 clearly different pairs of molecules' rates rightly, but its differences are about as far off as the measured ones are large. Against 19 etch rates of Si, Ge and their compounds, each taken as one site's barrier, it's 27 kJ/mol (30%) off, and orders only 16 of 21 clear pairs rightly, so it doesn't predict selectivities. Its 22 activation energies are 30 kJ/mol (51%) too low on average. No molecule tested an oxidation, fluoride's attack on Si, or any bond of Si or Ge but Si–O, and nothing tested HfO₂, ZrO₂, a low-k film or any III–V compound but AlN. For Si–O bonds, ωB97M-V's barriers are 13 kJ/mol (19%) too high on average for four methylsiloxanes with H₃O⁺ and OH⁻, but 30 (30%) too low against six etch rates of silica. In our own tests, three new searches in place of the one, with an earlier and less thorough way of following them up, moved 102 barriers by 4 kJ/mol (6%) on average, 13 of them by over 10, and by at most 26. Converging and vibrating the structures again in a triple-zeta basis on every atom moved 21 smaller cases' barriers by 1.2 kJ/mol (1.4%) on average, and by at most 4. The forces leave out the grid's response. Adding it, on a finer grid, moved 34 structures' free energies by 0.3 kJ/mol on average (0.4% of a typical barrier), and by at most 3.", "separate_reactants": {"about": "The zero of every level is the cluster alone at 1 mol/L, and the etchant together with its waters at 1 mol/L, each in the continuum. That leaves out the coming together of HF and H₃O⁺ from a dilute bath, whose free energy is +21 kJ/mol by ωB97M-V at 1 mol/L, from three waters round each.", "cluster": {"centre": "Si6", "centre's_charge": 2.04, "centre's_neighbours": [{"atoms": "Si6–O5", "group": "O(Si), which leaves", "length_ang": 1.609, "bond_order": 0.73, "charge": -1.03, "hydrogen_bonds_accepted": 0}, {"atoms": "Si6–O7", "group": "OH", "length_ang": 1.621, "bond_order": 0.78, "charge": -0.91, "hydrogen_bonds_accepted": 0, "angle_from_the_leaving_atom": 114}, {"atoms": "Si6–O8", "group": "OH", "length_ang": 1.618, "bond_order": 0.78, "charge": -0.91, "hydrogen_bonds_accepted": 0, "angle_from_the_leaving_atom": 109}, {"atoms": "Si6–F9", "group": "F", "length_ang": 1.608, "bond_order": 0.63, "charge": -0.58, "hydrogen_bonds_accepted": 0, "angle_from_the_leaving_atom": 106}], "highest_filled_eV": -11.588, "lowest_empty_eV": 0.46, "imaginary_modes_counted_as_real_per_cm": ["20i"]}, "etchant_with_its_waters": {"molecules": "HF + H₃O⁺ + 3 H₂O", "highest_filled_eV": -12.274, "imaginary_modes_counted_as_real_per_cm": ["30i"]}}, "mechanism": "associative: the centre takes a new group, and the bond breaks afterwards", "lowest_path_found": [{"point": "the reactants' complex", "molecules": "Si₂H₅O₆F + F⁻ + 2 H₃O⁺ + 2 H₂O", "free_energy_at_25_C_kJ_per_mol": {"ωB97M-V": 24.9, "PBE0-D3(BJ)": 17.6, "r²SCAN-D4": 16.3, "LC-ωPBE-D3(BJ)": 28.5, "CCSD(T)": 29.5, "ωB97M-V in C-PCM": 32.0}, "energy_without_thermal_terms_by_ωB97M-V_kJ_per_mol": -64.6, "centre": "Si6", "centre's_charge": 2.02, "centre's_neighbours": [{"atoms": "Si6–O5", "group": "O(Si), which leaves", "length_ang": 1.61, "bond_order": 0.72, "charge": -1.02, "hydrogen_bonds_accepted": 0}, {"atoms": "Si6–O7", "group": "OH", "length_ang": 1.607, "bond_order": 0.82, "charge": -0.93, "hydrogen_bonds_accepted": 0, "angle_from_the_leaving_atom": 115}, {"atoms": "Si6–O8", "group": "OH", "length_ang": 1.636, "bond_order": 0.73, "charge": -0.89, "hydrogen_bonds_accepted": 1, "angle_from_the_leaving_atom": 105}, {"atoms": "Si6–F9", "group": "F", "length_ang": 1.603, "bond_order": 0.63, "charge": -0.58, "hydrogen_bonds_accepted": 0, "angle_from_the_leaving_atom": 108}]}, {"point": "saddle 1", "what": "Between the two ends of its descents, Si6–F10 forms and H25 moves from F10 to O11.", "unstable_mode_per_cm": "226i", "that_mode_mostly_changes": ["Si6–F10", "F10–H25", "O11–H25"], "free_energy_at_25_C_kJ_per_mol": {"ωB97M-V": 39.5, "PBE0-D3(BJ)": 39.0, "r²SCAN-D4": 34.0, "LC-ωPBE-D3(BJ)": 43.2, "CCSD(T)": 47.9, "ωB97M-V in C-PCM": 43.6}, "energy_without_thermal_terms_by_ωB97M-V_kJ_per_mol": -37.4, "centre": "Si6", "centre's_charge": 1.98, "centre's_neighbours": [{"atoms": "Si6–O5", "group": "O(Si), which leaves", "length_ang": 1.626, "bond_order": 0.69, "charge": -1.02, "hydrogen_bonds_accepted": 0}, {"atoms": "Si6–O7", "group": "OH", "length_ang": 1.655, "bond_order": 0.7, "charge": -0.86, "hydrogen_bonds_accepted": 1, "angle_from_the_leaving_atom": 114}, {"atoms": "Si6–O8", "group": "OH", "length_ang": 1.63, "bond_order": 0.78, "charge": -0.9, "hydrogen_bonds_accepted": 0, "angle_from_the_leaving_atom": 119}, {"atoms": "Si6–F9", "group": "F", "length_ang": 1.632, "bond_order": 0.57, "charge": -0.61, "hydrogen_bonds_accepted": 0, "angle_from_the_leaving_atom": 101}, {"atoms": "Si6–F10", "group": "F", "length_ang": 2.224, "bond_order": 0.2, "charge": -0.61, "hydrogen_bonds_accepted": 1, "angle_from_the_leaving_atom": 83}], "other_changing_bonds": [{"atoms": "F10–H25", "length_ang": 1.218, "bond_order": 0.34}, {"atoms": "O11–H25", "length_ang": 1.138, "bond_order": 0.49}], "other_imaginary_modes_counted_as_real_per_cm": ["1i"]}, {"point": "intermediate 1", "what": "an adduct", "molecules": "Si₂H₅O₆F₂⁻ + 2 H₃O⁺ + 2 H₂O", "free_energy_at_25_C_kJ_per_mol": {"ωB97M-V": 28.8, "PBE0-D3(BJ)": 30.0, "r²SCAN-D4": 26.8, "LC-ωPBE-D3(BJ)": 32.5, "CCSD(T)": 34.7, "ωB97M-V in C-PCM": 35.6}, "energy_without_thermal_terms_by_ωB97M-V_kJ_per_mol": -59.0, "centre": "Si6", "centre's_charge": 1.97, "centre's_neighbours": [{"atoms": "Si6–O5", "group": "O(Si), which leaves", "length_ang": 1.66, "bond_order": 0.64, "charge": -1.02, "hydrogen_bonds_accepted": 0}, {"atoms": "Si6–O7", "group": "OH", "length_ang": 1.689, "bond_order": 0.65, "charge": -0.85, "hydrogen_bonds_accepted": 1, "angle_from_the_leaving_atom": 117}, {"atoms": "Si6–O8", "group": "OH", "length_ang": 1.659, "bond_order": 0.74, "charge": -0.91, "hydrogen_bonds_accepted": 0, "angle_from_the_leaving_atom": 119}, {"atoms": "Si6–F9", "group": "F", "length_ang": 1.694, "bond_order": 0.51, "charge": -0.65, "hydrogen_bonds_accepted": 0, "angle_from_the_leaving_atom": 93}, {"atoms": "Si6–F10", "group": "F", "length_ang": 1.774, "bond_order": 0.42, "charge": -0.6, "hydrogen_bonds_accepted": 1, "angle_from_the_leaving_atom": 89}]}, {"point": "saddle 2", "what": "Between the two ends of its descents, H25 moves from O11 to O5.", "unstable_mode_per_cm": "474i", "that_mode_mostly_changes": ["O11–H25", "O5–H25"], "free_energy_at_25_C_kJ_per_mol": {"ωB97M-V": 30.9, "PBE0-D3(BJ)": 32.3, "r²SCAN-D4": 25.8, "LC-ωPBE-D3(BJ)": 35.2, "CCSD(T)": 37.8, "ωB97M-V in C-PCM": 32.4}, "energy_without_thermal_terms_by_ωB97M-V_kJ_per_mol": -49.4, "centre": "Si6", "centre's_charge": 1.99, "centre's_neighbours": [{"atoms": "Si6–O5", "group": "OH(Si), which leaves", "length_ang": 1.856, "bond_order": 0.42, "charge": -0.91, "hydrogen_bonds_accepted": 0}, {"atoms": "Si6–O7", "group": "OH", "length_ang": 1.655, "bond_order": 0.72, "charge": -0.9, "hydrogen_bonds_accepted": 0, "angle_from_the_leaving_atom": 87}, {"atoms": "Si6–O8", "group": "OH", "length_ang": 1.672, "bond_order": 0.68, "charge": -0.86, "hydrogen_bonds_accepted": 1, "angle_from_the_leaving_atom": 87}, {"atoms": "Si6–F9", "group": "F", "length_ang": 1.629, "bond_order": 0.6, "charge": -0.6, "hydrogen_bonds_accepted": 0, "angle_from_the_leaving_atom": 87}, {"atoms": "Si6–F10", "group": "F", "length_ang": 1.684, "bond_order": 0.54, "charge": -0.63, "hydrogen_bonds_accepted": 0, "angle_from_the_leaving_atom": 179}], "other_changing_bonds": [{"atoms": "O5–H25", "length_ang": 1.175, "bond_order": 0.44}, {"atoms": "O11–H25", "length_ang": 1.247, "bond_order": 0.38}]}, {"point": "intermediate 2", "what": "an adduct", "molecules": "Si₂H₆O₆F₂ + H₃O⁺ + 3 H₂O", "free_energy_at_25_C_kJ_per_mol": {"ωB97M-V": 28.1, "PBE0-D3(BJ)": 31.9, "r²SCAN-D4": 26.3, "LC-ωPBE-D3(BJ)": 33.8, "CCSD(T)": 33.4, "ωB97M-V in C-PCM": 27.7}, "energy_without_thermal_terms_by_ωB97M-V_kJ_per_mol": -54.5, "centre": "Si6", "centre's_charge": 1.99, "centre's_neighbours": [{"atoms": "Si6–O5", "group": "OH(Si), which leaves", "length_ang": 1.885, "bond_order": 0.39, "charge": -0.87, "hydrogen_bonds_accepted": 0}, {"atoms": "Si6–O7", "group": "OH", "length_ang": 1.654, "bond_order": 0.71, "charge": -0.89, "hydrogen_bonds_accepted": 0, "angle_from_the_leaving_atom": 85}, {"atoms": "Si6–O8", "group": "OH", "length_ang": 1.667, "bond_order": 0.69, "charge": -0.86, "hydrogen_bonds_accepted": 1, "angle_from_the_leaving_atom": 86}, {"atoms": "Si6–F9", "group": "F", "length_ang": 1.624, "bond_order": 0.6, "charge": -0.59, "hydrogen_bonds_accepted": 0, "angle_from_the_leaving_atom": 87}, {"atoms": "Si6–F10", "group": "F", "length_ang": 1.673, "bond_order": 0.55, "charge": -0.63, "hydrogen_bonds_accepted": 0, "angle_from_the_leaving_atom": 180}]}, {"point": "saddle 3", "what": "Between the two ends of its descents, Si6–O5 breaks.", "unstable_mode_per_cm": "69i", "that_mode_mostly_changes": ["O5–Si6"], "free_energy_at_25_C_kJ_per_mol": {"ωB97M-V": 33.3, "PBE0-D3(BJ)": 39.6, "r²SCAN-D4": 35.7, "LC-ωPBE-D3(BJ)": 44.5, "CCSD(T)": 35.7, "ωB97M-V in C-PCM": 32.6}, "energy_without_thermal_terms_by_ωB97M-V_kJ_per_mol": -45.7, "centre": "Si6", "centre's_charge": 2.06, "centre's_neighbours": [{"atoms": "Si6–O5", "group": "OH(Si), which leaves", "length_ang": 2.579, "bond_order": 0.1, "charge": -0.89, "hydrogen_bonds_accepted": 0}, {"atoms": "Si6–O7", "group": "OH", "length_ang": 1.628, "bond_order": 0.75, "charge": -0.88, "hydrogen_bonds_accepted": 1, "angle_from_the_leaving_atom": 78}, {"atoms": "Si6–O8", "group": "OH", "length_ang": 1.618, "bond_order": 0.77, "charge": -0.89, "hydrogen_bonds_accepted": 1, "angle_from_the_leaving_atom": 75}, {"atoms": "Si6–F9", "group": "F", "length_ang": 1.594, "bond_order": 0.64, "charge": -0.57, "hydrogen_bonds_accepted": 0, "angle_from_the_leaving_atom": 76}, {"atoms": "Si6–F10", "group": "F", "length_ang": 1.615, "bond_order": 0.62, "charge": -0.59, "hydrogen_bonds_accepted": 0, "angle_from_the_leaving_atom": 177}]}, {"point": "the products' complex", "molecules": "SiH₄O₄ + SiH₂O₂F₂ + H₃O⁺ + 3 H₂O", "free_energy_at_25_C_kJ_per_mol": {"ωB97M-V": 17.4, "PBE0-D3(BJ)": 13.9, "r²SCAN-D4": 13.7, "LC-ωPBE-D3(BJ)": 24.7, "CCSD(T)": 15.9, "ωB97M-V in C-PCM": 20.2}, "energy_without_thermal_terms_by_ωB97M-V_kJ_per_mol": -64.7, "centre": "Si6", "centre's_charge": 2.07, "centre's_neighbours": [{"atoms": "Si6–O5", "group": "OH(Si), which leaves", "length_ang": 3.803, "bond_order": 0, "charge": -0.93, "hydrogen_bonds_accepted": 0}, {"atoms": "Si6–O7", "group": "OH", "length_ang": 1.614, "bond_order": 0.77, "charge": -0.9, "hydrogen_bonds_accepted": 1}, {"atoms": "Si6–O8", "group": "OH", "length_ang": 1.601, "bond_order": 0.83, "charge": -0.93, "hydrogen_bonds_accepted": 0}, {"atoms": "Si6–F9", "group": "F", "length_ang": 1.601, "bond_order": 0.64, "charge": -0.58, "hydrogen_bonds_accepted": 0}, {"atoms": "Si6–F10", "group": "F", "length_ang": 1.597, "bond_order": 0.64, "charge": -0.58, "hydrogen_bonds_accepted": 0}]}], "barrier": {"at_25_C_kJ_per_mol": {"ωB97M-V": 39.5, "PBE0-D3(BJ)": 39.6, "r²SCAN-D4": 35.7, "LC-ωPBE-D3(BJ)": 44.5, "CCSD(T)": 47.9, "ωB97M-V in C-PCM": 43.6}, "range_over_the_methods_kJ_per_mol": 12.2, "that_range_as_percent_of_ωB97M-V's_barrier": 31, "by_ωB97M-V_it_runs": "from the separate reactants to saddle 1", "its_parts_by_ωB97M-V_kJ_per_mol": {"energy_in_a_vacuum": -75.3, "the_continuum": 37.8, "zero_point_energy": 16.6, "thermal_enthalpy": -4.4, "minus_T_times_entropy": 64.7}, "the_same_rise_by_the_structures'_B3LYP-D4_kJ_per_mol": 32.1}, "rates": [{"celsius": 25, "barrier_by_ωB97M-V_kJ_per_mol": 39.5, "log10_of_the_rate_per_second_with_1_mol_per_L_of_etchant_with_its_parts_together": {"ωB97M-V": 5.9, "PBE0-D3(BJ)": 5.8, "r²SCAN-D4": 6.5, "LC-ωPBE-D3(BJ)": 5.0, "CCSD(T)": 4.4, "ωB97M-V in C-PCM": 5.2}}, {"celsius": 80, "barrier_by_ωB97M-V_kJ_per_mol": 51.4, "log10_of_the_rate_per_second_with_1_mol_per_L_of_etchant_with_its_parts_together": {"ωB97M-V": 5.3, "PBE0-D3(BJ)": 5.3, "r²SCAN-D4": 5.9, "LC-ωPBE-D3(BJ)": 4.6, "CCSD(T)": 4.0, "ωB97M-V in C-PCM": 4.6}}], "net_reaction": {"about": "That bond's reaction with the neutral reagent, between separate molecules in the continuum with no explicit water, each at 1 mol/L but for water, which is pure. Against eight measured equilibria, ωB97M-V's net reactions are 28 kJ/mol (109%) too favourable for the four in which HF replaces a borate's OH, and 6 (47%) off on average for the rest. Against the NBS tables (Wagman et al., J. Phys. Chem. Ref. Data 11, Suppl. 2, 1982), ωB97M-V in SMD hydrates a lone HF 14 kJ/mol (43%) too weakly, and a water 4 kJ/mol (16%) too strongly, which by itself makes the side with HF too high.", "smiles": "F + O[Si](O)(O)O[Si](O)(O)F >> O[Si](O)(F)F + O[Si](O)(O)O", "free_energy_at_25_C_kJ_per_mol": {"ωB97M-V": -26.9, "PBE0-D3(BJ)": -25.4, "r²SCAN-D4": -29.9, "LC-ωPBE-D3(BJ)": -23.7, "CCSD(T)": -26.3, "ωB97M-V in C-PCM": -23.3}, "energy_without_thermal_terms_by_ωB97M-V_kJ_per_mol": -18.4}, "starts_in_the_search": 10189, "series": ["Si–OSi(OH)₃, with OH or F on the centre, in which what changes is the number of F groups on the centre", "M(OH)₂F–OM(OH)₃, in which what changes is the element M", "Si(OH)₂F–OSi(OH)₃ with each etchant"], "structures_ang": {"the separate cluster": ["O -1.373 -2.008 1.056", "Si -1.193 -0.834 -0.059", "O -0.459 -1.336 -1.431", "O -2.723 -0.322 -0.278", "O -0.245 0.373 0.488", "Si 1.176 1.127 0.499", "O 1.483 1.993 -0.837", "O 2.341 0.025 0.709", "F 1.125 2.130 1.755", "H -0.593 -2.498 1.358", "H -0.848 -2.066 -1.935", "H -2.898 0.391 -0.910", "H 0.929 2.752 -1.075", "H 3.277 0.275 0.660"], "the reactants' complex": ["O -1.893 3.006 -0.835", "Si -1.174 1.672 -0.245", "O -1.331 0.350 -1.180", "O -1.831 1.231 1.201", "O 0.387 2.074 -0.084", "Si 1.920 1.862 0.361", "O 2.123 1.022 1.716", "O 2.666 1.232 -0.951", "F 2.540 3.309 0.661", "F 1.180 -1.367 1.802", "O 0.753 -2.402 -0.409", "O -1.854 -2.175 -0.161", "O -1.234 -1.152 2.165", "O 1.011 -0.571 -2.222", "H -2.843 3.002 -1.025", "H -0.540 0.047 -1.694", "H -2.083 1.916 1.842", "H 1.786 0.081 1.772", "H 3.599 0.973 -0.898", "H -1.468 -0.202 1.928", "H -1.596 -1.683 1.387", "H -0.251 -2.486 -0.374", "H 1.714 0.067 -1.956", "H -1.940 -1.314 -0.631", "H 1.015 -1.974 0.495", "H -0.194 -1.233 2.084", "H -2.577 -2.751 -0.458", "H 1.180 -0.815 -3.145", "H 0.936 -1.721 -1.146"], "saddle 1": ["O -1.721 1.835 1.096", "Si -1.234 0.342 1.561", "O -2.016 -0.852 0.745", "O -1.489 0.244 3.166", "O 0.304 0.167 1.126", "Si 1.783 0.751 0.783", "O 2.216 0.611 -0.808", "O 2.908 0.764 1.962", "F 1.480 2.355 0.751", "F 2.345 -1.401 0.762", "O 1.059 -2.922 -0.496", "O -1.358 2.537 -1.561", "O 0.116 0.683 -2.432", "O -0.894 -1.566 -1.607", "H -2.541 2.211 1.454", "H -2.968 -0.983 0.876", "H -1.369 -0.602 3.624", "H 2.653 -0.224 -1.042", "H 3.283 -0.101 2.186", "H 0.966 0.717 -1.898", "H -0.327 -0.195 -2.174", "H 0.659 -3.587 0.090", "H -1.466 -2.053 -2.221", "H -0.917 3.400 -1.624", "H 1.662 -2.187 0.130", "H -0.492 1.463 -2.085", "H -1.497 2.378 -0.598", "H -1.445 -1.348 -0.812", "H 0.300 -2.436 -0.955"], "intermediate 1": ["O -1.634 -0.839 1.270", "Si -1.031 0.562 1.901", "O -1.511 0.823 3.435", "O -1.666 1.771 0.995", "O 0.555 0.395 1.762", "Si 1.967 0.817 0.998", "O 1.867 1.242 -0.634", "O 3.400 0.672 1.820", "F 1.850 2.441 1.463", "F 2.134 -0.856 0.430", "O 0.130 -2.385 0.133", "O -1.932 1.472 -1.728", "O 0.231 0.358 -2.408", "O -0.170 -2.281 -2.441", "H -2.584 -1.030 1.282", "H -1.145 0.287 4.155", "H -1.548 2.696 1.264", "H 1.817 2.201 -0.774", "H 3.810 -0.203 1.761", "H 0.915 0.620 -1.693", "H 0.119 -0.637 -2.428", "H -0.630 -1.865 0.555", "H 0.476 -2.810 -2.941", "H -1.904 1.599 -0.750", "H 0.960 -1.824 0.272", "H -0.681 0.786 -2.138", "H -2.720 0.933 -1.900", "H -1.043 -2.529 -2.791", "H -0.030 -2.413 -0.870"], "saddle 2": ["O -1.550 1.594 -0.623", "Si -1.694 0.322 0.395", "O -3.232 -0.181 0.555", "O -1.167 0.793 1.869", "O -0.707 -0.824 -0.271", "Si 0.094 -2.294 0.530", "O -0.886 -2.008 1.832", "O 1.557 -1.524 0.279", "F -0.459 -3.182 -0.718", "F 0.826 -3.640 1.228", "O -0.185 -0.629 -2.628", "O 1.212 2.219 1.852", "O 0.751 1.812 -2.120", "O 2.182 0.952 -0.126", "H -2.203 2.311 -0.594", "H -3.695 -0.574 -0.200", "H -1.066 0.063 2.507", "H -0.776 -2.611 2.583", "H 2.339 -2.029 0.553", "H 0.994 2.589 -2.647", "H 0.454 -1.305 -2.911", "H 1.831 1.474 0.698", "H 0.274 0.250 -2.692", "H 1.707 2.095 2.678", "H -0.456 -0.751 -1.417", "H -0.097 2.016 -1.663", "H 0.347 1.767 1.988", "H 1.915 -0.021 -0.001", "H 1.690 1.313 -0.936"], "intermediate 2": ["O -1.613 1.571 -0.666", "Si -1.645 0.328 0.387", "O -3.176 -0.197 0.521", "O -1.009 0.852 1.801", "O -0.650 -0.804 -0.321", "Si 0.087 -2.329 0.506", "O -0.989 -1.998 1.718", "O 1.563 -1.576 0.334", "F -0.427 -3.179 -0.779", "F 0.733 -3.682 1.248", "O -0.025 -0.683 -2.710", "O 1.400 2.213 1.772", "O 0.741 1.843 -2.120", "O 2.229 0.880 -0.222", "H -2.241 2.305 -0.581", "H -3.365 -0.940 1.114", "H -0.953 0.192 2.513", "H -0.966 -2.575 2.496", "H 2.328 -2.085 0.644", "H 1.002 2.667 -2.560", "H 0.300 0.243 -2.804", "H 1.949 1.425 0.615", "H -0.783 -0.767 -3.310", "H 1.895 2.058 2.593", "H -0.424 -0.742 -1.370", "H -0.118 2.012 -1.672", "H 0.519 1.794 1.907", "H 1.946 -0.080 -0.057", "H 1.691 1.253 -1.000"], "saddle 3": ["O -2.100 1.593 -0.821", "Si -1.656 0.606 0.420", "O -3.020 0.164 1.203", "O -0.699 1.504 1.380", "O -0.893 -0.736 -0.119", "Si -0.093 -2.618 1.452", "O 1.307 -1.927 0.990", "O -1.101 -1.728 2.353", "F -0.832 -3.388 0.268", "F 0.365 -3.846 2.395", "O 0.594 -0.784 -2.395", "O 1.889 0.760 0.992", "O -0.037 3.119 -1.821", "O 1.784 1.382 -1.515", "H -2.737 1.275 -1.480", "H -2.890 -0.554 1.846", "H 0.272 1.334 1.339", "H 2.122 -2.437 1.136", "H -1.163 -1.920 3.303", "H -0.850 2.672 -1.485", "H 1.147 -1.577 -2.491", "H 1.388 0.548 -1.923", "H 0.119 -0.691 -3.237", "H 1.777 -0.218 1.048", "H -0.385 -0.743 -0.965", "H 0.076 3.909 -1.268", "H 2.659 0.990 1.535", "H 1.065 2.128 -1.618", "H 1.891 1.181 -0.522"], "the products' complex": ["O -1.690 1.638 -0.727", "Si -2.130 0.271 0.085", "O -3.715 0.238 0.468", "O -1.243 0.145 1.461", "O -1.913 -0.989 -0.904", "Si 0.930 -2.730 0.926", "O 1.549 -1.693 -0.146", "O 0.037 -2.084 2.087", "F 0.125 -3.866 0.136", "F 2.131 -3.503 1.640", "O 0.368 -1.114 -2.378", "O 0.748 1.866 2.056", "O 0.755 1.570 -1.985", "O 2.110 0.884 0.066", "H -1.866 2.505 -0.327", "H -4.005 0.621 1.310", "H -0.566 0.834 1.686", "H 1.136 -1.575 -1.061", "H -0.493 -1.260 1.895", "H -0.149 1.750 -1.629", "H 0.594 -0.167 -2.524", "H 1.632 1.282 0.868", "H 0.486 -1.577 -3.222", "H 0.574 2.820 1.983", "H -1.127 -1.050 -1.500", "H 1.014 2.338 -2.518", "H 1.128 1.734 2.941", "H 1.963 -0.110 0.089", "H 1.616 1.222 -0.776"]}, "run_times": ["search by a learned potential (OrbMol-v2) plus a model of solvation (29 atoms): 1,674 s on 32 vCPUs (Intel Xeon).", "convergence of saddles, with the descents to their ends, by B3LYP-D4 in C-PCM water, in PySCF, 3 runs (29 atoms): 549 to 1,132 s each on 16 vCPUs (AMD EPYC).", "relaxation of the lowest candidates by B3LYP-D4 in C-PCM water, in PySCF, 5 runs (29 atoms): 86 to 751 s each on 16 vCPUs (AMD EPYC).", "vibrations by B3LYP-D4 in C-PCM water, in PySCF, 7 runs (29 atoms): 592 to 1,274 s each on 32 vCPUs (AMD EPYC, Intel Xeon).", "search by a learned potential (OrbMol-v2) plus a model of solvation, 2 runs (14 to 15 atoms): 110 to 392 s each on 16 vCPUs (AMD EPYC, Intel Xeon).", "relaxation of the lowest candidates by B3LYP-D4 in C-PCM water, in PySCF (14 atoms): 283 s on 8 vCPUs (AMD EPYC).", "vibrations by B3LYP-D4 in C-PCM water, in PySCF (14 atoms): 184 s on 16 vCPUs (AMD EPYC).", "relaxation of the lowest candidates by B3LYP-D4 in C-PCM water, in PySCF, 4 runs (2 to 15 atoms): 12 to 165 s each on 4 vCPUs (AMD EPYC, Intel Xeon).", "vibrations by B3LYP-D4 in C-PCM water, in PySCF, 4 runs (2 to 15 atoms): 7 to 311 s each on 4 vCPUs (AMD EPYC).", "search by a learned potential (OrbMol-v2) plus a model of solvation, 3 runs (2 to 9 atoms): 11 to 208 s each on 4 vCPUs (AMD EPYC).", "def2-TZVPD single points in PySCF, in four functionals in SMD water, and in ωB97M-V also in C-PCM and a vacuum, 7 runs (29 atoms): 660 to 907 s each on 8 vCPUs (AMD EPYC).", "def2-TZVPD single points in PySCF, in four functionals in SMD water, and in ωB97M-V also in C-PCM and a vacuum, 5 runs (2 to 15 atoms): 11 to 247 s each on 4 vCPUs (AMD EPYC, Intel Xeon)."]}